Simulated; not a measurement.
{"formula": "YSc4Rh2", "space_group": "P2_1/m", "property": "orbital make-up of the electronic states", "method": {"name": "r²SCAN, with Löwdin's projections of the states", "program": "our DFT code", "known_error": "In our tests on 61 crystals, our DFT code and VASP agreed within 0.05 eV on a centre and 1 point on a share nine times in ten, but another choice of orbitals often changes a share by 10 to 60% of itself, and typically moves a centre by 0.1 eV, or by 0.3 for an early metal's d and 0.7 for a metal's p."}, "notes": ["Our DFT code projects the states on free atoms' orbitals, made orthogonal by Löwdin's method, and our own script averages over energy, so counts and shares are approximate.", "A shell's centre is the mean energy of the middle 80% of its filled states, over all its element's atoms, and its marks are the means around their 10% and 90% points. Its count includes its share of the bonds, so a formally empty shell has one too.", "Energies are from the Fermi level, and states are counted down to −12 eV, or −17 for Y 4d and Sc 3d. A shell may have gaps between its marks, so its centre is a mean and needn't be a level. Weight in a distant band can pull a mark far out, and the centre too.", "Densities of states are of both spins, and are converged to about 5%, except beside narrow peaks and in dips. Those at the Fermi level are averaged over about 0.1 eV, so beside a steep edge they take in its tail.", "The rest of the states lies in shells that aren't named, such as most elements' outer s, or in no orbital, as between the atoms. Most metals' empty p shells aren't projected on, so their neighbours' counts and shares take in part of that weight.", "The d shells of Y and Sc are wide enough to take in part of the neighbours' states, so their weight in the filled states and at the Fermi level can be too high."], "caution": "The crystal's structure or ground state is in some doubt; see the notes after the results.", "values": {"filled_shells": {"Y 4d": {"electrons_per_atom": 2.0, "centre_eV": -1.87, "lower_mark_eV": -3.5, "upper_mark_eV": -0.2}, "Sc 3d": {"electrons_per_atom": 1.8, "centre_eV": -1.73, "lower_mark_eV": -3.5, "upper_mark_eV": -0.2}, "Rh 4d": {"electrons_per_atom": 8.4, "centre_eV": -2.93, "lower_mark_eV": -3.6, "upper_mark_eV": -2.0}}, "states_at_the_fermi_level_per_eV_per_atom": 0.99, "mean_states_per_eV_per_atom_in_ranges_from_the_fermi_level": {"−1.5 to 0 eV": 0.64, "−0.3 to 0 eV": 0.97, "0 to 0.3 eV": 1.27, "0 to 1.5 eV": 1.41}, "shares_at_the_fermi_level_percent": {"Sc 3d": 60, "Y 4d": 14, "Rh 4d": 7, "the rest": 19}, "states_at_the_fermi_level_per_eV_per_atom_of_its_element": {"Y 4d": 0.95, "Sc 3d": 1.04, "Rh 4d": 0.26}}, "structure": {"cell": {"a": 7.289, "b": 5.949, "c": 7.685, "beta": 112.94}, "sites": [["Y", "2e", 0.0123, 0.25, 0.1595], ["Sc", "2e", 0.3882, 0.25, 0.0145], ["Sc", "2e", 0.661, 0.25, 0.7398], ["Sc", "4f", 0.242, 0.4997, 0.5868], ["Rh", "2e", 0.0136, 0.25, 0.7278], ["Rh", "2e", 0.4222, 0.25, 0.372]], "relaxed_in": "r²SCAN", "starting_structure": "a calculated one from the Alexandria database"}, "ground_state": {"method": "r²SCAN", "program": "our DFT code", "energy_above_hull_meV_per_atom": 90, "magnetic_order": "ferromagnetic", "kind_of_order_is_decided_in_this_method": false}, "notes_on_the_results": {"notes": ["Within 1.5 eV of the Fermi level the density of states, per eV and atom and averaged over about 0.1 eV, is highest (1.73) at +0.95 eV. Within 1.5 eV of the Fermi level it is lowest (0.39) at −1.10 eV.", "The remaining notes are on the crystal's structure and ground state.", "The magnetic order is undecided, since the lowest states are too close to rank with confidence. DFT often gives a metal weak moments that the real one lacks, so this one's may not be real."]}, "run_times": {"this_property": ["Our DFT code, r²SCAN single point with density of states (14 atoms, 180 k-points, 1,100-point k-mesh for the density of states, spin-polarised): 2.5 min on 16 vCPUs (AMD EPYC)."]}}